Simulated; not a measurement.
{"formula": "Mg2FeRuO6", "space_group": "R3", "property": "electronic permittivity and Born charges", "method": {"name": "HSE06 perturbation theory, with the ions held, on the structure from r²SCAN+U (U = 2.5 eV on Fe), in its magnetic order", "program": "dft", "known_error": "In our tests of HSE06 on 15 magnetic insulators, beside four in which it gave no value or didn't finish, the electronic permittivity was typically 6% from the measured one, and no crystal's mean error was much over 10%, except in two compounds of Eu, whose values were 20 and 51% too high, but no tested crystal had a moment on a 4d or 5d metal."}, "notes": ["The indices and the reflectance, at normal incidence, hold well below the gap and above the vibrations, and the polarisability is by Clausius and Mossotti's relation. A single permittivity is a mean over directions, and the single index and the reflectance follow from the mean electronic permittivity. The principal indices are listed lowest first, and the birefringence is their spread.", "Tensors have x along a and y in the plane of a and b, and a Born tensor is that of the atom at its site's listed position, with a row for each direction of the field. An element's sites are numbered in the structure's order.", "The structure's stability wasn't tested in HSE06.", "The remaining notes are on the crystal's structure and ground state.", "r²SCAN+U can choose the wrong magnetic order, or give one to a crystal that really has none."], "caution": "Some of these results are doubtful; see the notes after them.", "values": {"electronic_permittivity": 5.92, "refractive_index": 2.43, "principal_refractive_indices": [2.432, 2.432, 2.433], "birefringence": 0.001, "reflectance_below_the_gap": 0.174, "electronic_polarisability_Å3_per_formula_unit": 15.2, "electronic_permittivity_tensor": [[5.92, 0, 0], [0, 5.92, 0], [0, 0, 5.92]], "born_charges_e": [{"site": "Mg1", "mean": 2.07, "tensor": [[2.41, -0.25, 0], [0.25, 2.41, 0], [0, 0, 1.4]]}, {"site": "Mg2", "mean": 2.22, "tensor": [[2.05, 0.56, 0], [-0.56, 2.05, 0], [0, 0, 2.56]]}, {"site": "Fe", "mean": 4.68, "tensor": [[4.66, -1.28, 0], [1.28, 4.66, 0], [0, 0, 4.73]]}, {"site": "Ru", "mean": 6.0, "tensor": [[6.13, 0.97, 0], [-0.97, 6.13, 0], [0, 0, 5.74]]}, {"site": "O1", "mean": -2.5, "tensor": [[-1.7, 0.38, 0.3], [0.5, -3.47, -1.34], [0.46, -1.34, -2.33]]}, {"site": "O2", "mean": -2.49, "tensor": [[-3.07, 0.54, -1.16], [0.42, -1.92, 0.51], [-1.22, 0.72, -2.49]]}]}, "structure": {"cell": {"a": 5.091, "c": 13.684}, "sites": [["Mg", "3a", 0, 0, 0], ["Mg", "3a", 0, 0, 0.4977], ["Fe", "3a", 0, 0, 0.2115], ["Ru", "3a", 0, 0, 0.7031], ["O", "9b", 0.0395, 0.3448, 0.772], ["O", "9b", 0.0416, 0.6826, 0.2743]], "relaxed_in": "r²SCAN+U (U = 2.5 eV on Fe)", "starting_structure": "a calculated one from the Alexandria database"}, "ground_state": {"method": "r²SCAN+U", "program": "dft", "energy_above_hull_meV_per_atom": 6, "magnetic_order": "ferrimagnetic"}, "notes_on_the_results": {"notes": ["Where the gap without exact exchange is narrow or closed, as it is here, HSE06's electronic permittivity can be far off.", "The remaining notes are on the crystal's structure and ground state.", "The crystal has moments on Ru, which has no U, and in our tests on such compounds the gap in r²SCAN+U was typically a third of HSE06's.", "The ground state leaves out spin–orbit coupling, which is strong on Ru, and can change or remove the moments, and with them the order and any gap."]}, "run_times": {"this_property": ["HSE06 single point (10 atoms, 50 k-points, spin-polarised): 19 s on 16 vCPUs (AMD EPYC).", "HSE06 DFPT permittivity and Born charges with their ground state (10 atoms, 50 k-points, further k-points of its own for the field's response, spin-polarised): 2.3 min on 16 vCPUs (AMD EPYC).", "Together these used 42 vCPU-minutes."]}}